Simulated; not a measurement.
{"formula": "Mg4Zn7", "space_group": "C2/m", "property": "Bader charges", "method": {"name": "r²SCAN, with Bader's analysis of the density", "program": "our DFT code", "known_error": "In our tests on over 100 crystals, our DFT code's and VASP's mean charges of an element differed by 0.01 e in the median, and by about 0.3 e at most, in perchlorates, where our DFT code's match a calculation with all the electrons."}, "notes": ["Sites are numbered by element in the order of the structure's list, and are given only where an element's atoms differ by 0.05 e or more.", "A Bader charge is not an oxidation state: in a salt it's usually smaller, and in an alloy it also counts how the atoms share the space.", "Our own script averages the atoms' charges, and gives any maximum of the density on a bond between two like atoms of a non-metal or metalloid to those atoms.", "Electrons between the atoms, as in an electride, count as an atom's unless the density has a maximum there."], "caution": "The crystal's structure or ground state is in some doubt; see the notes after the results.", "values": {"mean_charges_e": {"Mg": 1.52, "Zn": -0.84}, "charges_of_unlike_sites_e": {"Mg1": 1.3, "Mg2": 1.56, "Mg3": 1.51, "Mg4": 1.55, "Mg5": 1.56, "Mg6": 1.56, "Mg7": 1.56, "Mg8": 1.55, "Mg9": 1.45, "Mg10": 1.55, "Zn1": -0.95, "Zn2": -0.79, "Zn3": -0.81, "Zn4": -0.82, "Zn5": -0.84, "Zn6": -0.79, "Zn7": -0.97, "Zn8": -0.82, "Zn9": -0.83, "Zn10": -1.21, "Zn11": -0.89, "Zn12": -0.75, "Zn13": -0.79, "Zn14": -0.75}, "mean_basin_volumes_Å3": {"Mg": 6.9, "Zn": 21.3}, "electrons_outside_the_atoms_per_formula_unit": 0.18}, "structure": {"cell": {"a": 25.517, "b": 5.124, "c": 14.02, "beta": 102.64}, "sites": [["Mg", "4i", 0.0079, 0, 0.4049], ["Mg", "4i", 0.0351, 0, 0.2134], ["Mg", "4i", 0.125, 0, 0.5978], ["Mg", "4i", 0.1608, 0, 0.2477], ["Mg", "4i", 0.1773, 0, 0.8231], ["Mg", "4i", 0.2142, 0, 0.4729], ["Mg", "4i", 0.3038, 0, 0.8521], ["Mg", "4i", 0.3587, 0, 0.0776], ["Mg", "4i", 0.4421, 0, 0.4541], ["Mg", "4i", 0.4846, 0, 0.1032], ["Zn", "2a", 0, 0, 0], ["Zn", "4e", 0.25, 0.25, 0], ["Zn", "4i", 0.0781, 0, 0.9071], ["Zn", "4i", 0.1689, 0, 0.0351], ["Zn", "4i", 0.2589, 0, 0.1625], ["Zn", "4i", 0.3119, 0, 0.6408], ["Zn", "4i", 0.3306, 0, 0.4648], ["Zn", "4i", 0.35, 0, 0.2878], ["Zn", "4i", 0.4028, 0, 0.7691], ["Zn", "4i", 0.4816, 0, 0.678], ["Zn", "8j", 0.069, 0.2478, 0.7457], ["Zn", "8j", 0.088, 0.2546, 0.0715], ["Zn", "8j", 0.1067, 0.2406, 0.3965], ["Zn", "8j", 0.2321, 0.2458, 0.6742]], "relaxed_in": "r²SCAN", "starting_structure": "a measured one from the Crystallography Open Database"}, "ground_state": {"method": "r²SCAN", "program": "our DFT code", "energy_above_hull_meV_per_atom": 3, "magnetic_order": "none"}, "notes_on_the_results": {"notes": ["The density has maxima away from the nuclei, whose 0.18 electrons per formula unit belong to no atom.", "The remaining notes are on the crystal's structure and ground state.", "Its volume ends 6% smaller than in the measured structure from which it began, which is beyond the usual error."]}, "run_times": {"this_property": ["Our DFT code, r²SCAN single point with Bader charges (55 atoms, 120 k-points): 2.2 min on 16 vCPUs (AMD EPYC)."]}}